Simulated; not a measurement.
{"material": "amorphous SiO₂/largely crystalline HfO₂ with an oxide layer of 50% Dy and 50% Zr, at 10.9×10¹⁴ cations/cm²", "family": "thinner and thicker dipole layers between amorphous silica and largely crystalline hafnia", "design": {"dopant": "Dy", "codopant": "Zr", "share": 50, "cations": 12}, "added_cations_1e14_per_cm2": {"Dy": 5.44, "Zr": 5.44}, "method": "Learned potentials made this structure. NEP89 quenched the two films, and PET-MAD relaxed them, and then, with every mass set to 25 u, melted the middle of the stack at 5000 K, held it at 3200 K for 4.5 ps, cooled it to 1400 K in 9 ps and then to 100 K, and relaxed it. r²SCAN in our DFT code at 500 eV (PAW, Γ point, dipole correction) then relaxed it for up to 12 steps, towards 0.12 eV/Å. Atoms tagged 0 stayed where the potentials put them, and those tagged 2 moved as one body. The undoped stacks' and crystalline oxides' values were calculated beforehand in our DFT code, with the same PAW files. A threshold shift is the vacuum step of a blank, which is the same stack with a layer of HfO₂, less this stack's. The learned potential is poor for open 4f shells, so it melted Y in place of Dy, and only the DFT relaxation tells the two apart. There Dy is trivalent, with its 4f electrons held in the core, so their levels are left out of the gap. The blank's layer has as many cations as this one. What HSE06 adds to the blank is taken from a blank with eight. No cell was tested for whether bonds still join the silica to the hafnia.", "check_against_measurements": "At this dose the method failed its check. With La, Al and Y, mean shifts from the blank were 0.37 V off, where predicting no shift gives 0.29, though the three came out in the measured order. From the stack with no layer, which wasn't the check's zero, they were 0.20 V off. The measured values were interpolated or scaled from other doses, and the other elements and quantities are unchecked at this one. Measured with Dy alone, in other stacks: about −0.25 V from a 1 nm cap, of which an unknown share reached the interface (Van Elshocht et al., Journal of Vacuum Science and Technology B 27, 209, 2009). No measured shift was compared for Zr.", "limits": "There is no silicon channel, gate metal or fixed charge, and the layer was put at the interface by hand. The potentials have no explicit long-range electrostatics. PET-MAD's energies favour large dipoles more than r²SCAN's do, so it probably exaggerates differences between layers. The slab's free faces can set its gap. The melt's height is fixed by an assumed volume for each oxide, which the added thickness mostly repeats.", "note": "This is one small glass. Its step scatters from glass to glass by 0.6 to 1.2 V, depending on the layer, so only the mean of many is a prediction. A state's shares are as our DFT code divides it among the atoms, and another division would give other shares.", "caution": "Some of these results are doubtful; see the notes after them.", "zero_of_the_shifts": "The blank only adds HfO₂ to HfO₂, which should shift nothing, yet its vacuum step lies 0.41 ± 0.05 V from that of the stack with no layer, for an unknown cause. So the zero of these shifts is unsure by about that much, and those from the blank were mostly more negative than the measured ones. This layer's mean shift is negative from the blank and positive from the stack with no layer, so the calculation doesn't show which way it moves a threshold.", "threshold_shift_of_all_cells_V": {"mean": -0.297, "standard_error": 0.068, "cells": 128, "mean_from_the_stack_with_no_layer": 0.113}, "r2SCAN": {"vacuum_step_hafnia_less_silica_eV": -1.815, "slab_gap_eV": 4.063, "highest_filled_state_shares": {"O": 0.95, "Si": 0.0, "Hf": 0.02, "Dy": 0.02, "Zr": 0.01}, "lowest_empty_state_shares": {"O": 0.39, "Si": 0.0, "Hf": 0.6, "Dy": 0.0, "Zr": 0.0}, "threshold_shift_V": 0.072, "largest_force_left_eV_per_angstrom": 0.1, "dopants": {"Dy": {"effective_coordination_number": 6.01, "oxygen_bond_angstrom": 2.292, "share_of_its_oxygens_on_Si": 0.16, "share_of_its_oxygens_on_Hf": 0.71}, "Zr": {"effective_coordination_number": 5.28, "oxygen_bond_angstrom": 2.085, "share_of_its_oxygens_on_Si": 0.23, "share_of_its_oxygens_on_Hf": 0.62}}, "Si_O_Si_bridges": 45, "oxygens_on_one_Si": 7, "O_O_bonds": 0}, "structure_from_the_learned_potentials": {"cell_angstrom": [10.5, 10.5, 30.0], "elements": "O O O O Si O O Si Si Si O O Si O O O O Si Si O O O O O Si Si O Si O O O O O Si Si Si O Si Si Si Si O O O O O O Si O O O O O O O O O O Si Si Si O O Si O O Si O O O Si O O O O O Hf O O Hf O O O O Hf O O O O O O O Hf O Hf O Hf O O Hf O O Hf Hf Hf Hf O Hf Hf O O Hf O O Hf O O O O O O Hf Hf O Hf O O O O O Hf Hf Hf O O Hf O Hf O O Hf O O O O Dy O O O Dy O O O O O O Dy O O Zr O O Zr Dy Dy O Zr O Zr Zr O O O O Zr O Dy", "tags": "101101000001100010010001011001010111111110001101100101011110111010010001211112222122122111112211122211121112211212122121211121121212222212211222111111111111111111111111111111111", "positions_angstrom": [[1.089, 5.719, 10.613], [8.428, 9.501, 7.243], [1.409, 2.687, 9.264], [0.256, 6.323, 19.544], [6.46, 1.243, 5.767], [7.846, 6.257, 11.206], [7.334, 5.438, 5.484], [0.918, 10.482, 6.281], [5.293, 10.36, 8.012], [8.407, 6.592, 5.942], [3.147, 2.494, 5.85], [7.546, 3.836, 10.184], [7.156, 7.732, 10.949], [2.041, 4.934, 5.82], [6.105, 4.55, 7.734], [6.341, 0.931, 7.359], [4.982, 0.035, 9.578], [0.314, 2.493, 8.094], [7.405, 8.448, 7.939], [1.791, 9.513, 10.036], [0.814, 1.424, 7.004], [8.409, 8.034, 5.112], [5.873, 8.886, 7.55], [4.568, 5.3, 9.874], [0.693, 5.272, 6.688], [4.285, 0.601, 10.944], [2.886, 1.497, 10.995], [3.574, 0.929, 5.895], [9.287, 2.164, 8.487], [5.368, 2.854, 9.724], [3.861, 0.274, 7.371], [3.818, 9.747, 11.706], [2.281, 0.068, 5.383], [0.508, 9.286, 9.058], [1.894, 8.723, 14.175], [8.573, 4.981, 10.507], [7.059, 2.941, 12.428], [0.34, 6.294, 9.307], [9.258, 1.238, 9.884], [0.698, 4.936, 11.982], [2.584, 8.795, 11.264], [7.872, 6.982, 7.434], [10.147, 10.115, 5.333], [5.003, 0.852, 5.097], [5.587, 7.426, 11.018], [10.432, 7.834, 9.455], [0.218, 3.897, 7.353], [6.651, 2.526, 10.833], [1.523, 3.519, 11.909], [9.927, 5.966, 5.917], [1.153, 6.205, 7.916], [4.261, 5.705, 12.542], [7.592, 0.254, 5.107], [8.363, 6.805, 14.433], [3.555, 4.084, 7.861], [7.751, 1.305, 10.447], [3.1, 7.351, 10.774], [5.514, 1.339, 11.731], [1.461, 2.284, 10.831], [6.264, 4.364, 6.102], [4.368, 6.38, 11.047], [9.806, 10.289, 9.435], [9.457, 5.431, 9.25], [4.898, 4.13, 8.774], [10.437, 1.655, 11.0], [6.743, 2.852, 5.652], [3.355, 4.049, 6.235], [9.568, 4.546, 11.783], [0.94, 9.397, 7.485], [4.732, 4.597, 5.547], [8.635, 9.6, 5.634], [7.529, 8.415, 9.542], [4.493, 9.53, 23.088], [0.89, 1.028, 19.961], [7.842, 2.591, 14.992], [5.494, 3.123, 20.358], [9.599, 2.91, 16.217], [7.262, 0.784, 24.847], [1.964, 9.529, 22.881], [0.722, 2.531, 24.47], [7.262, 7.786, 24.859], [0.399, 8.522, 14.859], [7.262, 4.279, 24.854], [4.819, 4.285, 24.896], [1.935, 2.628, 20.72], [4.819, 7.779, 24.898], [4.498, 2.533, 23.082], [3.14, 4.288, 21.232], [8.519, 0.681, 21.282], [3.9, 0.461, 16.873], [0.588, 4.077, 20.708], [7.51, 8.855, 16.202], [5.967, 2.531, 24.476], [9.741, 9.53, 23.09], [4.61, 4.264, 19.042], [8.332, 10.351, 14.299], [7.226, 2.333, 20.756], [4.82, 0.783, 24.898], [7.213, 6.039, 22.898], [5.966, 9.53, 24.479], [8.036, 4.382, 21.093], [2.878, 2.99, 18.861], [1.975, 9.664, 20.726], [0.717, 6.031, 24.472], [9.662, 0.526, 19.041], [4.298, 7.574, 19.376], [5.686, 10.01, 14.205], [3.379, 7.781, 23.367], [5.962, 6.032, 24.479], [3.323, 9.407, 19.267], [0.209, 9.032, 20.256], [8.626, 7.783, 23.381], [8.274, 9.489, 19.097], [7.212, 9.532, 22.894], [7.089, 6.274, 20.811], [4.496, 6.033, 23.079], [10.074, 4.285, 24.901], [3.569, 4.276, 15.67], [2.015, 7.784, 24.845], [0.173, 3.559, 17.831], [9.742, 6.034, 23.086], [1.825, 5.814, 20.701], [7.229, 9.558, 20.798], [8.393, 7.796, 21.274], [3.382, 4.282, 23.364], [3.141, 0.888, 21.195], [3.018, 5.836, 18.987], [1.969, 2.534, 22.881], [5.835, 8.14, 20.597], [2.015, 4.278, 24.838], [7.176, 8.612, 14.105], [3.384, 0.781, 23.365], [8.63, 4.283, 23.379], [10.075, 0.782, 24.899], [9.745, 2.535, 23.087], [0.721, 9.529, 24.471], [2.832, 7.68, 21.126], [8.632, 0.782, 23.376], [2.015, 0.779, 24.835], [2.96, 7.582, 14.747], [9.68, 7.878, 18.903], [1.966, 6.038, 22.886], [10.073, 7.779, 24.903], [7.218, 2.537, 22.892], [5.634, 5.116, 17.496], [3.199, 1.627, 15.247], [6.157, 4.913, 14.821], [6.125, 0.605, 20.188], [5.31, 5.837, 20.113], [4.422, 9.098, 15.847], [8.596, 2.297, 19.293], [9.341, 0.989, 16.942], [7.563, 8.67, 12.163], [5.315, 2.136, 14.87], [8.028, 6.429, 19.005], [5.304, 2.616, 17.827], [7.962, 4.618, 13.611], [9.713, 4.45, 14.875], [5.132, 7.907, 17.639], [6.254, 3.463, 16.319], [1.655, 8.629, 12.577], [10.475, 9.491, 17.804], [4.317, 5.846, 14.516], [9.341, 4.48, 19.197], [7.073, 6.717, 16.81], [1.3, 2.648, 15.803], [10.384, 6.384, 15.084], [0.861, 5.828, 13.294], [6.728, 1.274, 13.772], [1.968, 4.137, 17.029], [9.438, 7.33, 16.885], [1.209, 5.79, 16.425], [8.126, 4.066, 17.125], [5.634, 7.384, 14.927], [9.38, 9.536, 16.076], [2.574, 10.114, 14.636], [4.326, 0.984, 18.948]]}, "structure_after_r2SCAN": {"cell_angstrom": [10.5, 10.5, 30.0], "elements": "O O O O Si O O Si Si Si O O Si O O O O Si Si O O O O O Si Si O Si O O O O O Si Si Si O Si Si Si Si O O O O O O Si O O O O O O O O O O Si Si Si O O Si O O Si O O O Si O O O O O Hf O O Hf O O O O Hf O O O O O O O Hf O Hf O Hf O O Hf O O Hf Hf Hf Hf O Hf Hf O O Hf O O Hf O O O O O O Hf Hf O Hf O O O O O Hf Hf Hf O O Hf O Hf O O Hf O O O O Dy O O O Dy O O O O O O Dy O O Zr O O Zr Dy Dy O Zr O Zr Zr O O O O Zr O Dy", "tags": "101101000001100010010001011001010111111110001101100101011110111010010001211112222122122111112211122211121112211212122121211121121212222212211222111111111111111111111111111111111", "positions_angstrom": [[1.11, 5.652, 10.573], [8.428, 9.501, 7.243], [1.391, 2.689, 9.282], [-0.068, 6.588, 19.337], [6.46, 1.243, 5.767], [7.733, 6.216, 11.183], [7.334, 5.438, 5.484], [0.918, 10.482, 6.281], [5.293, 10.36, 8.012], [8.407, 6.592, 5.942], [3.147, 2.494, 5.85], [7.568, 3.832, 10.045], [7.094, 7.723, 10.915], [2.041, 4.934, 5.82], [6.105, 4.55, 7.734], [6.341, 0.931, 7.359], [4.971, 0.04, 9.572], [0.314, 2.493, 8.094], [7.405, 8.448, 7.939], [1.801, 9.683, 9.943], [0.814, 1.424, 7.004], [8.409, 8.034, 5.112], [5.873, 8.886, 7.55], [4.566, 5.312, 9.85], [0.693, 5.272, 6.688], [4.256, 0.602, 10.931], [2.877, 1.534, 11.039], [3.574, 0.929, 5.895], [9.287, 2.164, 8.487], [5.348, 2.845, 9.684], [3.861, 0.274, 7.371], [3.774, 9.739, 11.669], [2.281, 0.068, 5.383], [0.498, 9.329, 9.046], [1.672, 8.88, 13.964], [8.546, 4.998, 10.44], [6.899, 3.1, 12.296], [0.361, 6.316, 9.312], [9.244, 1.241, 9.88], [0.642, 4.946, 11.963], [2.529, 8.855, 11.131], [7.872, 6.982, 7.434], [10.147, 10.115, 5.333], [5.003, 0.852, 5.097], [5.517, 7.463, 10.972], [10.529, 7.866, 9.519], [0.218, 3.897, 7.353], [6.647, 2.57, 10.736], [1.455, 3.508, 11.952], [9.927, 5.966, 5.917], [1.153, 6.205, 7.916], [4.024, 5.838, 12.425], [7.592, 0.254, 5.107], [8.106, 6.944, 14.317], [3.555, 4.084, 7.861], [7.74, 1.328, 10.447], [3.035, 7.44, 10.538], [5.493, 1.338, 11.685], [1.434, 2.288, 10.849], [6.264, 4.364, 6.102], [4.264, 6.454, 10.932], [9.76, 10.282, 9.424], [9.436, 5.528, 9.228], [4.898, 4.13, 8.774], [10.418, 1.642, 11.004], [6.743, 2.852, 5.652], [3.355, 4.049, 6.235], [9.522, 4.571, 11.72], [0.94, 9.397, 7.485], [4.732, 4.597, 5.547], [8.635, 9.6, 5.634], [7.54, 8.387, 9.529], [4.164, 9.763, 22.785], [0.628, 1.267, 19.636], [7.602, 2.806, 14.837], [5.213, 3.406, 20.172], [9.349, 3.115, 16.016], [6.932, 1.016, 24.545], [1.635, 9.761, 22.579], [0.392, 2.763, 24.167], [6.932, 8.019, 24.557], [0.168, 8.687, 14.617], [6.932, 4.512, 24.551], [4.489, 4.517, 24.594], [1.62, 2.86, 20.433], [4.489, 8.011, 24.596], [4.168, 2.765, 22.78], [2.837, 4.51, 20.936], [8.202, 0.905, 20.984], [3.603, 0.719, 16.596], [0.291, 4.312, 20.427], [7.325, 8.998, 16.007], [5.637, 2.764, 24.174], [9.411, 9.762, 22.788], [4.322, 4.476, 18.814], [8.108, 10.538, 14.121], [6.936, 2.569, 20.45], [4.49, 1.015, 24.596], [6.884, 6.272, 22.596], [5.636, 9.763, 24.177], [7.75, 4.622, 20.813], [2.613, 3.19, 18.592], [1.658, 9.902, 20.422], [0.387, 6.264, 24.17], [9.376, 0.735, 18.781], [3.982, 7.796, 19.083], [5.474, 10.194, 14.076], [3.049, 8.013, 23.065], [5.632, 6.264, 24.177], [2.992, 9.622, 18.958], [-0.148, 9.351, 19.999], [8.296, 8.015, 23.078], [7.951, 9.726, 18.808], [6.882, 9.765, 22.592], [6.767, 6.511, 20.519], [4.166, 6.265, 22.777], [9.745, 4.517, 24.598], [3.312, 4.372, 15.432], [1.686, 8.016, 24.543], [-0.077, 3.792, 17.604], [9.412, 6.267, 22.784], [1.524, 6.046, 20.415], [6.886, 9.8, 20.489], [8.077, 8.039, 20.968], [3.052, 4.514, 23.062], [2.832, 1.11, 20.905], [2.705, 6.044, 18.712], [1.639, 2.766, 22.579], [5.504, 8.373, 20.326], [1.686, 4.51, 24.536], [6.918, 8.768, 13.967], [3.054, 1.014, 23.062], [8.3, 4.515, 23.077], [9.746, 1.015, 24.596], [9.415, 2.767, 22.784], [0.391, 9.761, 24.169], [2.507, 7.918, 20.839], [8.303, 1.014, 23.074], [1.686, 1.011, 24.533], [2.734, 7.782, 14.602], [9.348, 8.115, 18.674], [1.636, 6.27, 22.583], [9.743, 8.012, 24.601], [6.888, 2.769, 22.59], [5.292, 5.317, 17.234], [2.914, 1.848, 14.94], [5.911, 5.12, 14.643], [5.813, 0.863, 19.886], [4.993, 6.079, 19.838], [4.145, 9.314, 15.642], [8.326, 2.54, 19.006], [9.1, 1.183, 16.702], [7.51, 8.691, 12.089], [5.08, 2.321, 14.707], [7.709, 6.652, 18.731], [5.114, 2.813, 17.673], [7.734, 4.822, 13.451], [9.498, 4.64, 14.68], [4.867, 8.114, 17.39], [5.986, 3.646, 16.114], [1.511, 8.668, 12.369], [10.213, 9.687, 17.571], [4.045, 6.016, 14.381], [9.049, 4.733, 18.93], [6.843, 6.824, 16.539], [1.01, 2.83, 15.568], [10.158, 6.56, 14.936], [0.791, 5.9, 13.227], [6.526, 1.443, 13.648], [1.713, 4.308, 16.798], [9.249, 7.474, 16.687], [1.05, 6.006, 16.216], [7.863, 4.368, 16.89], [5.379, 7.575, 14.729], [9.164, 9.734, 15.834], [2.31, 10.304, 14.37], [3.99, 1.209, 18.666]]}, "notes_on_the_results": {"known_limit": "Where our DFT code holds a lanthanide's 4f shell in the core, it uses pslibrary's PAW files with an added f projector. That projector was set by agreement with VASP, so a repeat in VASP isn't wholly independent. "}, "run_times": ["melt and quench of 2 cells with the learned potential PET-MAD, 64 runs (177 atoms): 2,281 to 5,021 s each on 4 vCPUs (AMD EPYC, Intel Xeon).", "r²SCAN relaxation in our DFT code, 128 runs (177 atoms): 111 to 1,542 s each on 16 vCPUs (AMD EPYC, Intel Xeon).", "HSE06 single point in our DFT code, 4 runs (177 atoms): 526 to 774 s each on 16 vCPUs (AMD EPYC)."]}